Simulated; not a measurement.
{"formula": "CaMgSi", "space_group": "Pnma", "property": "relaxed structure and ground state", "method": {"name": "revPBE", "program": "dft", "in_general": "The crystal is relaxed with density functional theory in a plane-wave PAW code, using revPBE, a GGA functional, with spin. DFT starts from a learned potential's guess (PET-MAD or PET-OMat) where that lies near the starting structure, and from the starting structure too where the guess goes far. A few collinear magnetic orders are tried wherever a moment survives, and the relaxation keeps the starting symmetry unless such an order lowers it. All this is at 0 K, for perfectly ordered crystals, without zero-point energy, spin–orbit coupling, a Hubbard U or long-range dispersion forces."}, "values": {"volume_Å3_per_atom": 23.51, "density_g_per_cm3": 2.18, "formation_energy_eV_per_atom": -0.425, "band_gap_eV": 0.0, "magnetic_order": "none"}, "structure": {"cell": {"a": 7.535, "b": 4.462, "c": 8.392}, "sites": [["Ca", "4c", 0.0199, 0.25, 0.1799], ["Mg", "4c", 0.1434, 0.25, 0.5629], ["Si", "4c", 0.2701, 0.25, 0.8842]], "relaxed_in": "revPBE", "starting_structure": "a measured one from the Crystallography Open Database", "before_relaxation": {"space_group": "Pnma", "cell": {"a": 7.475, "b": 4.427, "c": 8.315}, "sites": [["Ca", "4c", 0.0194, 0.25, 0.1808], ["Mg", "4c", 0.1442, 0.25, 0.5638], ["Si", "4c", 0.2707, 0.25, 0.8856]]}}, "measured": ["Measured at an unlisted temperature: a = 7.475 Å, b = 4.427 Å and c = 8.315 Å (Whalen et al., Chemistry of Materials, 2010; COD 4000954). The relaxed volume is 2.5% larger. In the measured cell, the relaxed fractional coordinates put every atom within 0.02 Å of its measured place."], "notes_on_the_results": {"notes": ["Relaxed CaMgSi: space group Pnma, 12 atoms in the primitive cell, 23.51 Å³ per atom, 2.18 g/cm³", "Neighbours: Ca has 5 Si (1 at 3.12, 2 at 3.17 and 2 at 3.23 Å), 6 Mg at 3.34 to 3.52 Å and 2 Ca at 3.77 Å. Mg has 4 Si (2 at 2.77, 1 at 2.85 and 1 at 2.86 Å), 2 Mg at 3.28 Å and 6 Ca at 3.34 to 3.52 Å. Si has 4 Mg (2 at 2.77, 1 at 2.85 and 1 at 2.86 Å) and 5 Ca (1 at 3.12, 2 at 3.17 and 2 at 3.23 Å).", "Formation energy: −0.425 eV per atom, from fcc Ca (space group Fm-3m), hcp Mg (space group P6_3/mmc) and Si (space group Fd-3m).", "Magnetism: no moments survive from a start with parallel spins.", "Band gap (revPBE): none, or under 0.05 eV, as the valence and conduction bands touch or nearly do. The density of states at the Fermi level, averaged over about 0.1 eV, is 0.03 per eV per atom."]}, "run_times": {"this_calculation": ["revPBE single point, 4 runs (12 atoms): from 6 s (45 k-points, spin-polarised) to 23 s (320 k-points) on 4 vCPUs, summing to 50 s.", "revPBE relaxation (12 atoms, 144 k-points, 6 steps): 12 s on 16 vCPUs (AMD EPYC).", "revPBE single point with band energies, 2 runs (12 atoms, 168 k-points): 9 s (bands at 170 k-points) and 18 s (bands at 470 k-points) on 16 vCPUs (AMD EPYC).", "revPBE single point with band energies (12 atoms, 168 k-points, bands at 16 k-points): 20 s on 4 vCPUs (Intel Xeon).", "Together these used 15 vCPU-minutes."]}}